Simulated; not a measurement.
{"formula": "Ba2Pt6BSb", "space_group": "R-3m", "property": "plasma frequency and Fermi velocity", "method": {"name": "r²SCAN", "program": "The DFT code and BoltzTraP2 26.3.1", "known_error": "In our tests on 28 metals, its plasma frequencies missed the measured ones by 13% in the median and were mostly too high, most of all in the magnets Fe and FeSn, at 1.7 and 2.6 times the measured."}, "notes": ["BoltzTraP2 interpolated the bands from 6000 irreducible k-points. The sums over the Fermi surface are at 300 K, without spin–orbit coupling. The plasma frequency is Drude's, unscreened. All electrons are taken to have one mean free path λ, which isn't calculated. Correlations that make electrons heavier are left out."], "values": {"plasma_frequency_eV": 2.07, "rms_fermi_velocity_1e5_m_per_s": 2.78, "resistivity_times_mean_free_path_1e-16_ohm_m2": 37.3, "lowest_plasma_frequency_eV": 1.84, "highest_plasma_frequency_eV": 2.18, "resistivity_times_mean_free_path_along_best_axis_1e-16_ohm_m2": 34.3, "resistivity_times_mean_free_path_along_worst_axis_1e-16_ohm_m2": 45.4}, "structure": {"cell": {"a": 6.172, "c": 18.611}, "sites": [["Ba", "6c", 0, 0, 0.2167], ["Pt", "18h", 0.1525, 0.8475, 0.6137], ["B", "3a", 0, 0, 0], ["Sb", "3b", 0, 0, 0.5]], "relaxed_in": "r²SCAN", "starting_structure": "a calculated one from the Alexandria database"}, "ground_state": {"method": "r²SCAN", "program": "dft", "energy_above_hull_meV_per_atom": 50, "magnetic_order": "none"}, "notes_on_the_results": {"notes": ["The plasma frequency is 2.18 eV in the ab plane and 1.84 along c, with a root mean square of 2.07. On their own k-mesh, these sums have 0.44 states per eV and atom at the Fermi level.", "The resistivity times λ is 34.3 × 10⁻¹⁶ Ω m² in the ab plane and 45.4 along c, with a harmonic mean of 37.3."]}, "run_times": {"this_property": ["r²SCAN single point with band energies (10 atoms, 245 k-points, bands at 49 k-points): 19 s on 4 vCPUs (AMD EPYC).", "r²SCAN single point with band energies, 16 runs (10 atoms, 245 k-points): from 12 s (bands at 146 k-points) to 35 s (bands at 1,000 k-points) on 16 vCPUs (AMD EPYC), summing to 6.5 min.", "BoltzTraP2, band interpolation and Boltzmann transport, 5 runs (10 atoms, 7 bands): from 4 s (49 irreducible k-points) to 27 s (2,000 irreducible k-points) on 4 vCPUs (AMD EPYC), summing to 48 s.", "BoltzTraP2, band interpolation and Boltzmann transport (10 atoms, 7 bands, 6,000 irreducible k-points): 2.1 min on 32 vCPUs (Intel Xeon).", "Together these used 2.9 vCPU-hours."]}}